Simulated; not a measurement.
{"formula": "ZrVGe", "space_group": "I4/mmm", "property": "orbital make-up of the electronic states", "method": {"name": "r²SCAN, with Löwdin's projections of the states", "program": "our DFT code", "known_error": "In our tests on 61 crystals, our DFT code and VASP agreed within 0.05 eV on a centre and 1 point on a share nine times in ten, but another choice of orbitals often changes a share by 10 to 60% of itself, and typically moves a centre by 0.1 eV, or by 0.3 for an early metal's d and 0.7 for a metal's p."}, "notes": ["Our DFT code projects the states on free atoms' orbitals, made orthogonal by Löwdin's method, and our own script averages over energy, so counts and shares are approximate.", "A shell's centre is the mean energy of the middle 80% of its filled states, over all its element's atoms, and its marks are the means around their 10% and 90% points. Its count includes its share of the bonds, so a formally empty shell has one too.", "Energies are from the Fermi level, and states are counted down to −17 eV. A shell may have gaps between its marks, so its centre is a mean and needn't be a level. Weight in a distant band can pull a mark far out, and the centre too.", "Densities of states are of both spins, and are converged to about 5%, except beside narrow peaks and in dips. Those at the Fermi level are averaged over about 0.1 eV, so beside a steep edge they take in its tail.", "The rest of the states lies in shells that aren't named, such as most elements' outer s, or in no orbital, as between the atoms. Most metals' empty p shells aren't projected on, so their neighbours' counts and shares take in part of that weight."], "caution": "The crystal's structure or ground state is in some doubt; see the notes after the results.", "values": {"filled_shells": {"Zr 4d": {"electrons_per_atom": 3.1, "centre_eV": -1.87, "lower_mark_eV": -5.7, "upper_mark_eV": -0.4}, "V 3d": {"electrons_per_atom": 3.9, "centre_eV": -1.5, "lower_mark_eV": -3.4, "upper_mark_eV": -0.4}, "Ge 4s": {"electrons_per_atom": 1.3, "centre_eV": -9.07, "lower_mark_eV": -9.9, "upper_mark_eV": -6.9}, "Ge 4p": {"electrons_per_atom": 3.2, "centre_eV": -2.95, "lower_mark_eV": -4.6, "upper_mark_eV": -1.4}}, "states_at_the_fermi_level_per_eV_per_atom": 0.34, "mean_states_per_eV_per_atom_in_ranges_from_the_fermi_level": {"−1.5 to 0 eV": 0.93, "−0.3 to 0 eV": 0.49, "0 to 0.3 eV": 0.36, "0 to 1.5 eV": 0.58}, "shares_at_the_fermi_level_percent": {"V 3d": 51, "Zr 4d": 38, "Ge 4p": 7, "the rest": 4}, "states_at_the_fermi_level_per_eV_per_atom_of_its_element": {"Zr 4d": 0.38, "V 3d": 0.51, "Ge 4s": 0.002, "Ge 4p": 0.075}}, "structure": {"cell": {"a": 3.759, "c": 14.55}, "sites": [["Zr", "4e", 0, 0, 0.1763], ["V", "4c", 0, 0.5, 0], ["Ge", "4e", 0, 0, 0.3721]], "relaxed_in": "r²SCAN", "starting_structure": "a calculated one from the Materials Project"}, "ground_state": {"method": "r²SCAN", "program": "our DFT code", "energy_above_hull_meV_per_atom": 0, "magnetic_order": "antiferromagnetic"}, "notes_on_the_results": {"notes": ["Within 1.5 eV of the Fermi level the density of states, per eV and atom and averaged over about 0.1 eV, is highest (1.49) at −0.95 eV. It stays above half of that from −1.33 to −0.28 eV. Within 1.5 eV of the Fermi level it is lowest (0.32) at +0.40 eV.", "The remaining notes are on the crystal's structure and ground state.", "Only some starts reach its moments, and DFT often gives such a metal moments that the real one lacks, so this one's may not be real."]}, "run_times": {"this_property": ["Our DFT code, r²SCAN single point with density of states (12 atoms, 300 k-points, 1,620-point k-mesh for the density of states, spin-polarised): 26 s on 16 vCPUs (AMD EPYC)."]}}